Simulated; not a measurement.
{"formula": "K2Tl2CdCl6", "space_group": "C2/m", "property": "orbital make-up of the electronic states", "method": {"name": "r²SCAN+rVV10, with Löwdin's projections of the states", "program": "our DFT code", "known_error": "In our tests on 61 crystals, our DFT code and VASP agreed within 0.05 eV on a centre and 1 point on a share nine times in ten, but another choice of orbitals often changes a share by 10 to 60% of itself, and typically moves a centre by 0.1 eV, or by 0.3 for an early metal's d and 0.7 for a metal's p."}, "notes": ["Our DFT code projects the states on free atoms' orbitals, made orthogonal by Löwdin's method, and our own script averages over energy, so counts and shares are approximate.", "A shell's centre is the mean energy of the middle 80% of its filled states, over all its element's atoms, and its marks are the means around their 10% and 90% points. Its count includes its share of the bonds, so a formally empty shell has one too.", "In our tests against measurement (in arXiv:1505.05245 and arXiv:2007.11150), r²SCAN put the d states of Zn and Cd 1.6 to 3.2 eV too high.", "Energies are from the valence-band top, and states are counted down to −17 eV. A shell may have gaps between its marks, so its centre is a mean and needn't be a level. Weight in a distant band can pull a mark far out, and the centre too.", "The shares of the highest filled and the lowest empty state are means over any states that are degenerate with them. Those within 0.3 eV can differ, since a flatter band nearby can outweigh that state.", "The rest of the states lies in shells that aren't named, such as most elements' outer s, or in no orbital, as between the atoms. At the lowest empty state it is so large that the named shells are a poor description. Most metals' empty p shells aren't projected on, so their neighbours' counts and shares take in part of that weight.", "These states are calculated without spin–orbit coupling, which would split Tl 6p.", "The remaining notes are on the crystal's structure and ground state.", "Without spin–orbit coupling, the gap in r²SCAN+rVV10 of a halide of Tl or Pb is typically about 10% too narrow.", "With spin–orbit coupling a gap in r²SCAN+rVV10 is usually too narrow, so it needn't be nearer the real one than the gap without."], "values": {"filled_shells": {"K 3p": {"electrons_per_atom": 6.0, "centre_eV": -11.83, "lower_mark_eV": -11.9, "upper_mark_eV": -11.8}, "Tl 6s": {"electrons_per_atom": 1.9, "centre_eV": -3.06, "lower_mark_eV": -4.4, "upper_mark_eV": -0.3}, "Tl 6p": {"electrons_per_atom": 0.8, "centre_eV": null, "lower_mark_eV": null, "upper_mark_eV": -1.4}, "Cd 4d": {"electrons_per_atom": 10.0, "centre_eV": -6.9, "lower_mark_eV": -7.0, "upper_mark_eV": -6.6}, "Cl 3p": {"electrons_per_atom": 5.6, "centre_eV": -1.65, "lower_mark_eV": -3.2, "upper_mark_eV": -0.8}}, "shares_within_0.3_eV_of_the_valence_band_top_percent": {"Cl 3p": 69, "Tl 6s": 27, "Cd 4d": 1, "Tl 6p": 1, "the rest": 2}, "shares_within_0.3_eV_of_the_conduction_band_bottom_percent": {"Tl 6p": 51, "Cl 3p": 10, "Tl 6s": 1, "the rest": 38}, "shares_of_the_highest_filled_state_percent": {"Cl 3p": 70, "Tl 6s": 28, "Cd 4d": 2, "the rest": 1}, "shares_of_the_lowest_empty_state_percent": {"Tl 6p": 41, "Cl 3p": 8, "the rest": 50}}, "structure": {"cell": {"a": 7.691, "b": 12.502, "c": 7.48, "beta": 108.8}, "sites": [["K", "4g", 0, 0.3416, 0], ["Tl", "4h", 0, 0.1827, 0.5], ["Cd", "2a", 0, 0, 0], ["Cl", "4i", 0.2024, 0, 0.7682], ["Cl", "8j", 0.2159, 0.1482, 0.2119]], "relaxed_in": "r²SCAN+rVV10", "starting_structure": "a calculated one from the Alexandria database"}, "ground_state": {"method": "r²SCAN+rVV10", "program": "our DFT code", "energy_above_hull_meV_per_atom": 49, "magnetic_order": "none"}, "notes_on_the_results": {"notes": ["Part of Tl 6p lies far down, among the s bands, which pull its lower mark down to −14.1 eV, and can pull its centre too, which comes out at −4.48 eV, so neither is given as a value.", "The highest energy at which K 3p holds most of the states is −11.75 eV, and the next band begins 2.05 eV above that."]}, "run_times": {"this_property": ["Our DFT code, r²SCAN+rVV10 single point with density of states (11 atoms, 4×4×4 k-mesh, 648-point k-mesh for the density of states): 44 s on 16 vCPUs (Intel Xeon)."]}}